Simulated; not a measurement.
{"formula": "Ca2MgRhO6", "space_group": "C2/m", "property": "magnetic ordering temperature, exchange couplings and magnons", "method": {"name": "r²SCAN linear response, with a classical Monte Carlo", "program": "The DFT code and UppASD 6.0.2", "known_error": "On insulators it came within a fifth of the measured ordering temperature for 10 of 16 in our first test, but within a quarter for only 3 of 11 in a second, where it gave 0.5 to 5 times the measured one."}, "notes": ["These values belong to the calculated collinear order, which may well not be the real one, and another order would have others.", "The spins are turned slightly, with all the electrons free to relax, and the energy is mapped on E = −Σ J e·e over pairs of unit vectors, so a positive J favours parallel spins.", "The response is on a k-mesh of 108 points, with 212 empty bands and a smearing of 0.05 eV.", "The model leaves out anisotropy, which can hold a collinear order against a small gain.", "The Curie–Weiss temperature is much rougher than an ordering temperature, and can have the wrong sign where couplings compete.", "A coupling's neighbours are the number of such pairs that an atom of its first site has, on average.", "With the same couplings, quantum spins S would have mean-field and Curie–Weiss temperatures (S + 1)/S times as large as these classical ones.", "An element's sites are numbered as they come in the structure.", "The remaining notes are on the crystal's structure and ground state.", "r²SCAN can choose the wrong magnetic order, or give one to a crystal that really has none."], "caution": "Some of these results are doubtful; see the notes after them.", "values": {"neel_temperature_K": null, "mean_field_temperature_K": null, "curie_weiss_temperature_K": -227, "model_keeps_the_order": false, "magnon_bandwidth_meV": null, "mean_spins_with_what_they_induce_μB": {"Rh": 2.83}, "chief_couplings": [{"pair": "Rh–Rh", "distance_Å": 5.41, "neighbours": 2, "spins": "parallel", "J_meV": -5.7}, {"pair": "Rh–Rh", "distance_Å": 5.41, "neighbours": 2, "spins": "opposed", "J_meV": -2.4}, {"pair": "Rh–Rh", "distance_Å": 5.43, "neighbours": 2, "spins": "opposed", "J_meV": -9.2}, {"pair": "Rh–Rh", "distance_Å": 5.46, "neighbours": 2, "spins": "parallel", "J_meV": -8.3}, {"pair": "Rh–Rh", "distance_Å": 5.46, "neighbours": 2, "spins": "opposed", "J_meV": -4.4}, {"pair": "Rh–Rh", "distance_Å": 5.48, "neighbours": 2, "spins": "opposed", "J_meV": -2.7}, {"pair": "Rh–Rh", "distance_Å": 7.66, "neighbours": 2, "spins": "parallel", "J_meV": 1.6}, {"pair": "Rh–Rh", "distance_Å": 7.72, "neighbours": 2, "spins": "parallel", "J_meV": 1.4}, {"pair": "Rh–Rh", "distance_Å": 7.72, "neighbours": 2, "spins": "parallel", "J_meV": 0.8}]}, "structure": {"cell": {"a": 9.363, "b": 5.431, "c": 5.482, "beta": 125.06}, "sites": [["Ca", "4i", 0.2491, 0, 0.7335], ["Mg", "2a", 0, 0, 0], ["Rh", "2d", 0, 0.5, 0.5], ["O", "4i", 0.2602, 0, 0.1663], ["O", "8j", 0.0521, 0.2543, 0.3112]], "relaxed_in": "r²SCAN", "starting_structure": "a calculated one from the Alexandria database"}, "ground_state": {"method": "r²SCAN", "program": "dft", "energy_above_hull_meV_per_atom": 44, "magnetic_order": "antiferromagnetic"}, "notes_on_the_results": {"notes": ["In this calculation it is an insulator, with a gap of 0.35 eV. That is judged on a k-mesh, between whose points so narrow a gap may close. The moments on O1 (0.20 μB) and O2 (0.17 μB) count as induced, and not as spins.", "All of one atom's couplings add up to: Rh +17.0 meV. In such a sum each counts as positive where it favours this order. The model fades them out between 7 and 14 Å, and each sum is of the faded ones, though the chief couplings are given whole. Pairs that the crystal's symmetry relates have different couplings in this order, which no Heisenberg model on a rigid lattice would give. The couplings are therefore averaged, and then add up to: Rh +31.3 meV. In the model, parallel spins lie 45 meV per spin above this order, with the structure held.", "In the model this order is stable against every small turn, so no spiral, canting or other order lies lower. That is for the averaged couplings. With those that were calculated, a small turn lowers this order's energy markedly, so a canted state or another order may lie lower.", "In a classical Monte Carlo (UppASD) it orders at 66 K, against 121 K in mean field. Couplings that oppose this order cancel 41% of those that favour it. The Monte Carlo's figure is sensitive to errors in that share.", "Magnons, by UppASD's linear spin-wave theory without anisotropy: their band is 35 meV wide, and long waves travel at 21 km/s in the fastest direction and 7.6 in the slowest.", "Since the couplings that were calculated leave this order far from stable, neither its ordering temperatures nor its magnons count as values.", "The remaining notes are on the crystal's structure and ground state.", "In its magnetic order, a distortion shifts atoms by up to 0.02 Å, which is averaged out in the structure that is given.", "Without a U, the gap in r²SCAN of a compound with moments on an open d shell can be several times too narrow.", "The ground state leaves out spin–orbit coupling, which is strong on Rh, and can change or remove the moments, and with them the order and any gap."]}, "run_times": {"this_property": ["r²SCAN single point (20 atoms, 64 k-points, spin-polarised, light settings): 10 s on 16 vCPUs (AMD EPYC).", "r²SCAN single point with exchange couplings (20 atoms, 108 k-points, spin-polarised): 5.5 min on 16 vCPUs (AMD EPYC).", "UppASD, classical Heisenberg Monte Carlo temperature scan with the model's ground state and spin waves (2 spins and 86 couplings per cell, supercells of some thousands of spins): 46 s on 16 vCPUs (AMD EPYC).", "Together these used 1.7 vCPU-hours."]}}